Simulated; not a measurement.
{"formula": "Ca7Mg6Si14", "space_group": "P6/mmm", "property": "relaxed structure and formation energy", "method": {"name": "r²SCAN", "program": "dft", "known_error": "On alloys and other crystals with few anions or none in our tests, it missed measured formation enthalpies by 0.05 eV per atom and volumes by 1.5% on average. Its competing phases and elements may have used any of our builds. Put on one zero, their energies agreed within 0.13 meV per atom in nine of ten, but about one magnetic run in fifty ended in another state."}, "notes": ["A learned potential took the relaxation's first steps, and DFT finished it. No distortion of lower symmetry was looked for, except any that an order of spins or orbitals brings, so the crystal may be unstable against one.", "The hull is built from a list of measured and predicted phases of these elements, in the same method. Most of those were relaxed by a learned potential and then loosely by DFT, which in a few left the potential's cell as it was.", "The states at the Fermi level are averaged over about 0.1 eV.", "A label such as Ca1 counts that element's sites, in the structure's order.", "The formation energy is relative to fcc Ca, hcp Mg and diamond Si.", "Our list of phases has no other structure of this formula, so none was compared.", "The relaxed crystal is itself among the listed phases, one from the Materials Project."], "values": {"formation_energy_eV_per_atom": -0.345, "energy_above_hull_meV_per_atom": 51, "cohesive_energy_eV_per_atom": 3.69, "band_gap_eV": 0.0, "states_at_fermi_level_per_eV_per_atom": 0.14, "unenhanced_sommerfeld_coefficient_mJ_per_K2_per_mol_of_atoms": 0.34, "density_g_per_cm3": 2.24, "volume_Å3_per_atom": 22.48, "magnetic_order": "none", "dimensions_of_bonding": 3, "is_polar": false, "nearest_neighbours_Å": {"Si–Si": 2.26, "Mg–Si": 2.67, "Ca–Si": 3.12}, "neighbours": {"Ca1": "12 Si at 3.14 Å", "Ca2": "9 Si (4 at 3.12, 4 at 3.22 and 1 at 3.30 Å) and 4 Mg at 3.55 Å", "Mg": "4 Si (2 at 2.67 and 2 at 2.77 Å), 2 Mg at 3.13 Å and 4 Ca at 3.55 Å", "Si1": "6 Mg at 2.77 Å and 3 Ca at 3.30 Å", "Si2": "3 Si (1 at 2.26 and 2 at 2.33 Å) and 6 Ca (2 at 3.14 and 4 at 3.22 Å)", "Si3": "1 Si at 2.26 Å, 2 Mg at 2.67 Å and 4 Ca at 3.12 Å"}, "lowest_mixture_of_other_formulas": [{"formula": "CaSi2", "space_group": "R-3m", "share_of_atoms": 0.556, "formation_energy_eV_per_atom": -0.431, "structure_is_from": "the Materials Project"}, {"formula": "Mg2Si", "space_group": "Fm-3m", "share_of_atoms": 0.222, "formation_energy_eV_per_atom": -0.204, "structure_is_from": "the Materials Project"}, {"formula": "CaMgSi", "space_group": "Pnma", "share_of_atoms": 0.222, "formation_energy_eV_per_atom": -0.503, "structure_is_from": "the Materials Project"}], "energy_above_that_mixture_meV_per_atom": 51}, "structure": {"cell": {"a": 12.909, "c": 4.205}, "sites": [["Ca", "1a", 0, 0, 0], ["Ca", "6l", 0.186, 0.372, 0], ["Mg", "6m", 0.4142, 0.8284, 0.5], ["Si", "2c", "1/3", "2/3", 0], ["Si", "6k", 0.1803, 0, 0.5], ["Si", "6k", 0.3557, 0, 0.5]], "relaxed_in": "r²SCAN", "before_relaxation": {"source": "a calculated one from the Materials Project", "space_group": "P6/mmm", "cell": {"a": 12.934, "c": 4.215}, "sites": [["Ca", "1a", 0, 0, 0], ["Ca", "6l", 0.1866, 0.3732, 0], ["Mg", "6m", 0.4137, 0.8274, 0.5], ["Si", "2c", "1/3", "2/3", 0], ["Si", "6k", 0.181, 0, 0.5], ["Si", "6k", 0.3568, 0, 0.5]]}}, "notes_on_the_results": {"notes": ["No moments survive from a start with parallel spins."]}, "run_times": {"relaxation_and_ground_state": ["The learned potential PET-MAD, first guess at the structure, which DFT may not use (27 atoms): 10 s on 4 vCPUs (AMD EPYC).", "r²SCAN single point, 2 runs (27 atoms): 29 s (81 k-points, light settings) and 33 s (24 k-points, spin-polarised) on 4 vCPUs (Intel Xeon).", "r²SCAN single point, 2 runs (27 atoms): 24 s (192 k-points) and 24 s (81 k-points, spin-polarised, light settings) on 16 vCPUs (Intel Xeon).", "r²SCAN relaxation, 2 runs (27 atoms, 5 steps): 12 s (81 k-points) and 40 s (192 k-points) on 16 vCPUs.", "r²SCAN single point with band energies (27 atoms, 90 k-points, bands at 65 k-points): 26 s on 16 vCPUs (Intel Xeon).", "Together these used 38 vCPU-minutes."]}}